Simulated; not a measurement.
{"formula": "CsHgCdF6", "space_group": "C2/m", "property": "magnetic ground state among collinear orders", "method": {"name": "r²SCAN", "program": "dft", "known_error": "On insulators without a U in our tests, it told rightly whether a magnet has a net moment or is an antiferromagnet in 124 of 135, missed measured ordered moments by 0.4 μB on average, and gave an order to 9 of 22 that really have none. Its competing phases and elements may have used any of our builds. Put on one zero, their energies agreed within 0.13 meV per atom in nine of ten, but about one magnetic run in fifty ended in another state."}, "notes": ["The moments are spins alone, and a site's is that within a sphere whose radius is about 0.4 of its atom's shortest bond.", "A label such as F4 counts that element's sites, in the structure's order.", "The values with spin–orbit coupling rest on a further run, with no atom moved and the spins started along c. All the others leave it out."], "caution": "Some of these results are doubtful; see the notes after them.", "structure": {"cell": {"a": 12.897, "b": 8.027, "c": 7.875, "beta": 124.8}, "sites": [["Cs", "4i", 0.3586, 0, 0.6245], ["Hg", "4e", 0.25, 0.25, 0], ["Cd", "2a", 0, 0, 0], ["Cd", "2c", 0, 0, 0.5], ["F", "4i", 0.0781, 0, 0.3218], ["F", "4i", 0.2037, 0, 0.1074], ["F", "8j", 0.0823, 0.2972, 0.9627], ["F", "8j", 0.1514, 0.1937, 0.6788]], "relaxed_in": "r²SCAN", "starting_structure": "a calculated one from the Alexandria database"}, "values": {"magnetic_order": "antiferromagnetic", "kind_of_order_is_decided_in_this_method": true, "net_moment_μB_per_formula_unit": 0.0, "site_moments_μB": {"Hg": [0.31, -0.31], "F4": [0.14, -0.14], "F3": [0.16, -0.16]}, "with_spin_orbit": {"sizes_of_spin_moments_μB": {"Hg": 0.3, "F": {"from": 0.0, "to": 0.16}}}, "without_it_on_the_same_k_points": {"sizes_of_spin_moments_μB": {"Hg": 0.31, "F": {"from": 0.0, "to": 0.16}}}, "list_of_orders": [{"order": "spins opposed in all of the Hg–Hg pairs at 4.01 Å, all at 6.45 Å and none at 6.76 Å", "energy_meV_per_magnetic_atom": -15.6}, {"order": "spins opposed in none of the Hg–Hg pairs at 4.01 Å, all at 6.45 Å and all at 6.76 Å", "energy_meV_per_magnetic_atom": -15.4}, {"order": "spins opposed in all of the Hg–Hg pairs at 4.01 Å, all at 6.45 Å and all at 6.76 Å", "energy_meV_per_magnetic_atom": -14.9}, {"order": "the ground state's order (spins opposed in none of the Hg–Hg pairs at 4.01 Å, all at 6.45 Å and none at 6.76 Å)", "energy_meV_per_magnetic_atom": -14.6}, {"order": "parallel spins", "energy_meV_per_magnetic_atom": 0}]}, "ground_state": {"method": "r²SCAN", "program": "dft", "energy_above_hull_meV_per_atom": 42}, "notes_on_the_results": {"notes": ["By their coarse meshes of k-points, the list's energies can be several meV off.", "The crystal's relaxation began in space group Imma with 18 atoms in the primitive cell, and didn't keep that symmetry.", "Spins are parallel out to 4.01 Å, and opposed in all of the Hg–Hg pairs at 6.45 Å and in none at 6.76 Å.", "No state is clearly lower than this one, of those found from 26 collinear starts. The list's distances and energies, per Hg, are from rougher runs with fewer k-points, on one structure close to the final one. With the two compared states relaxed and with the full k-points, this state lies 14.8 meV per Hg below parallel spins. With the full k-points, and relaxed, the order that promised the most (at −15.6 in the rougher runs) lies 1.0 meV per Hg below this state. The list leaves out further states, from −1.1 up.", "Parallel spins gain 216 meV per Hg by a distortion that changes the crystal's symmetry, to which an opposed order led, and the comparison allows for that.", "At its size, the gap in r²SCAN is typically 20 to 40% too narrow, by our tests, and can be under half the real one."]}}